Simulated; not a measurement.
{"formula": "LaBiOS2", "space_group": "P4/nmm", "property": "spin–orbit splittings at the band edges", "method": {"name": "r²SCAN with spin–orbit coupling", "program": "dft", "known_error": "In our tests on 11 semiconductors with no atom heavier than tellurium, r²SCAN's split-off energies were typically 5% under the measured ones (in Carrier and Wei, arXiv:cond-mat/0403409), while its gaps are usually too narrow, and its spin splittings have had only one test against measurement (Sakano et al., arXiv:1205.3005)."}, "notes": ["The bands, and so the gap, were made self-consistent with spin–orbit coupling, with no atom moved.", "The crystal has an inversion, which with time reversal keeps every level twofold, so no band's spins are split.", "Coordinates of k are in the reciprocal axes of the conventional cell.", "The remaining notes are on the crystal's structure and ground state.", "The ground state's two gaps alone don't show whether spin–orbit coupling has inverted the bands.", "Without spin–orbit coupling, the gap in r²SCAN+rVV10 of a compound of Pb, Bi or Po can be far wider than the real one, as it is in PbTe and Bi₂Te₃.", "With spin–orbit coupling a gap in r²SCAN+rVV10 is usually too narrow, unless the bands are inverted, so it needn't be nearer the real one than the gap without."], "caution": "Some of these results are doubtful; see the notes after them.", "structure": {"origin_choice": 2, "cell": {"a": 4.031, "c": 13.976}, "sites": [["La", "2c", 0.25, 0.25, 0.0895], ["Bi", "2c", 0.25, 0.25, 0.6303], ["O", "2a", 0.75, 0.25, 0], ["S", "2c", 0.25, 0.25, 0.3902], ["S", "2c", 0.25, 0.25, 0.8084]], "relaxed_in": "r²SCAN+rVV10", "starting_structure": "a calculated one from the Materials Project"}, "values": {"r²SCAN_gap_without_the_coupling_eV": 1.04, "r²SCAN_gap_with_the_coupling_eV": 0.49, "valence_top_at": "near k = (0.46, 0, 0)", "conduction_bottom_at": "near k = (0.47, 0, 0)", "valence_spin_splitting_meV": 0, "valence_spin_splitting_coefficient_α_eV_Å": 0, "conduction_spin_splitting_meV": 0, "conduction_spin_splitting_coefficient_α_eV_Å": 0}, "measured": ["Measured: band gap 1.1 eV (layered BiS2-type, ceramic, 300 K, ultraviolet photoemission).", "Measured: band gap 1.0 eV (tetragonal layered, CeOBiS2 type, powder, diffuse reflectance)."], "ground_state": {"method": "r²SCAN+rVV10", "program": "dft", "energy_above_hull_meV_per_atom": 0, "magnetic_order": "none"}, "notes_on_the_results": {"notes": ["In so narrow a gap the coupling may have inverted the bands, which this calculation doesn't check.", "Without the coupling, neither edge is a threefold level that lies clear of the other bands, so no split-off energy is given.", "The remaining notes are on the crystal's structure and ground state.", "Learned potentials relaxed some other structures of this formula and put them higher, and DFT didn't calculate them, so one may still be lower."]}, "run_times": {"this_property": ["r²SCAN single point, 2 runs (10 atoms): 4 s (36 k-points) and 7 s (243 k-points) on 4 vCPUs (AMD EPYC).", "r²SCAN single point with band energies, 5 runs (10 atoms, 36 k-points): from 4 s (bands at 4 k-points) to 9 s (bands at 41 k-points) on 4 vCPUs (AMD EPYC), summing to 28 s.", "r²SCAN+SOC single point with band energies (10 atoms, 36 k-points, with a search for the band edges): 67 s on 16 vCPUs (AMD EPYC).", "Together these used 20 vCPU-minutes."]}}